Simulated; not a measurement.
{"formula": "Ba3SrTa2O9", "space_group": "P-3m1", "property": "dielectric response", "method": {"name": "r²SCAN perturbation theory, at 0 K", "program": "dft", "known_error": "In our tests against measurements, in r²SCAN, electronic permittivities under 5, in transition metals' compounds, were typically 10% off (4 crystals)."}, "notes": ["The indices and the reflectance, at normal incidence, hold well below the gap and above the vibrations, and the polarisability is by Clausius and Mossotti's relation. A single permittivity is a mean over directions, and the single index and the reflectance follow from the mean electronic permittivity. The principal indices are listed lowest first, and the birefringence is their spread.", "Tensors have x along a and y in the plane of a and b, and a Born tensor is that of the atom at its site's listed position, with a row for each direction of the field. An element's sites are numbered in the structure's order.", "The listed frequencies are harmonic, at Γ and transverse, with each degenerate set given once, and a negative one is imaginary. Stability away from Γ wasn't calculated.", "The values leave out spin–orbit coupling.", "The remaining notes are on the crystal's structure and ground state.", "In a wide-gap oxide of Ti, V, Nb, Ta, Mo or W, the gap in r²SCAN is typically 0 to 15% below the measured edge of absorption, by our tests.", "With spin–orbit coupling a gap in r²SCAN is usually too narrow, so it needn't be nearer the real one than the gap without."], "values": {"static_permittivity": null, "electronic_permittivity": 4.1, "ionic_permittivity": null, "refractive_index": 2.03, "principal_refractive_indices": [1.987, 2.044, 2.044], "birefringence": 0.056, "reflectance_below_the_gap": 0.115, "electronic_polarisability_Å3_per_formula_unit": 28.3, "static_permittivity_tensor": null, "electronic_permittivity_tensor": [[4.18, 0, 0], [0, 4.18, 0], [0, 0, 3.95]], "born_charges_e": [{"site": "Ba1", "mean": 2.68, "tensor": [[2.98, 0, 0], [0, 2.98, 0], [0, 0, 2.1]]}, {"site": "Ba2", "mean": 2.74, "tensor": [[2.72, 0, 0], [0, 2.72, 0], [0, 0, 2.79]]}, {"site": "Sr", "mean": 3.07, "tensor": [[2.81, 0, 0], [0, 2.81, 0], [0, 0, 3.59]]}, {"site": "Ta", "mean": 6.31, "tensor": [[6.69, 0, 0], [0, 6.69, 0], [0, 0, 5.54]]}, {"site": "O1", "mean": -2.81, "tensor": [[-1.85, 0, 0], [0, -4.01, -1.36], [0, -1.2, -2.59]]}, {"site": "O2", "mean": -2.57, "tensor": [[-3.0, 0.63, -0.89], [0.63, -2.27, 0.51], [-0.88, 0.51, -2.43]]}], "infrared_active_frequencies_cm-1": [-55, 78, 93, 98, 98, 146, 197, 209, 210, 268, 386, 399, 493, 545, 645, 827], "permittivity_that_each_adds": null, "other_optical_frequencies_cm-1": [-89, 39, 70, 71, 88, 187, 226, 232, 322, 382, 652, 838], "highest_polar_longitudinal_frequency_cm-1": 843}, "structure": {"cell": {"a": 5.962, "c": 7.571}, "sites": [["Ba", "1a", 0, 0, 0], ["Ba", "2d", "1/3", "2/3", 0.3108], ["Sr", "1b", 0, 0, 0.5], ["Ta", "2d", "1/3", "2/3", 0.8354], ["O", "3e", 0.5, 0, 0], ["O", "6i", 0.1781, 0.8219, 0.7001]], "relaxed_in": "r²SCAN", "starting_structure": "a calculated one from the Materials Project"}, "ground_state": {"method": "r²SCAN", "program": "dft", "energy_above_hull_meV_per_atom": 0, "magnetic_order": "none"}, "notes_on_the_results": {"notes": ["The static permittivity is too unsure to count as a result. A vibration at Γ is imaginary, at 89i cm⁻¹, so in r²SCAN the crystal would distort, unless zero-point motion or heat holds it. The ions' response holds only at a minimum. Moving the atoms along the vibration at 89i cm⁻¹ would lower the space group to P321. From the electrons and the real vibrations alone, the static permittivity would be 37.0 in the plane of a and b and 26.7 along c, with a mean of 33.5.", "The lowest optical vibration's kinetic energy is 100% O, and the highest one's 97% O.", "By site, the lowest vibration's kinetic energy is 84% O2 and 16% O1.", "The structure's symmetry forbids piezoelectricity."]}, "run_times": {"this_property": ["r²SCAN DFPT Γ-point phonons, permittivity and Born charges with their ground state (15 atoms, 48 k-points, 48-point k-mesh for the density and further k-points of its own for the field's response): 25 s on 16 vCPUs (AMD EPYC)."]}}